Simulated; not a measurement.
{"formula": "K2Cu3(SeO3)4", "space_group": "P-1", "property": "band gap and magnetic moments under pressure", "method": {"name": "r²SCAN, from cells of slightly less and more volume with the shape and atoms relaxed, at 0 K", "program": "dft", "known_error": "In our tests of r²SCAN on nine mostly stiff crystals without moments, the gap's dE/d ln V was on average 1.0 eV from the measured one and its dE/dP 7 meV per GPa, though a soft crystal's error per GPa can be many times that, and those tests say nothing of a magnet's slopes."}, "notes": ["The remaining notes are on the crystal's structure and ground state.", "r²SCAN can choose the wrong magnetic order, or give one to a crystal that really has none."], "caution": "Some of these results are doubtful; see the notes after them.", "values": {"gap_slope_with_pressure_meV_per_GPa": -23.0, "gap_slope_with_log_volume_eV": 0.53, "least_direct_gap_slope_with_log_volume_eV": 0.45, "log_moment_slope_with_log_volume": 0.04, "hydrostatic_bulk_modulus_GPa": 23.0}, "structure": {"cell": {"a": 5.435, "b": 7.232, "c": 8.376, "alpha": 96.68, "beta": 108.44, "gamma": 92.81}, "sites": [["K", "2i", 0.1483, 0.5804, 0.2894], ["Cu", "1a", 0, 0, 0], ["Cu", "2i", 0.3971, 0.7424, 0.776], ["Se", "2i", 0.1983, 0.1352, 0.4186], ["Se", "2i", 0.427, 0.1885, 0.8728], ["O", "2i", 0.0508, 0.7245, 0.6101], ["O", "2i", 0.1148, 0.9707, 0.2421], ["O", "2i", 0.2714, 0.2128, 0.0308], ["O", "2i", 0.272, 0.7606, 0.9705], ["O", "2i", 0.3751, 0.3769, 0.7773], ["O", "2i", 0.4426, 0.2785, 0.3986]], "relaxed_in": "r²SCAN", "starting_structure": "a calculated one from the Materials Project"}, "ground_state": {"method": "r²SCAN", "program": "dft", "energy_above_hull_meV_per_atom": 0, "band_gap_eV": 1.16, "magnetic_order": "antiferromagnetic"}, "notes_on_the_results": {"notes": ["With 2% less and more volume (steps of 0.02 in ln V), and the shape and atoms relaxed, in the same magnetic order, the pressure changes by +0.50 and −0.42 GPa, which is a bulk modulus of 23.0 GPa. Each 1% of volume changes a by 0.07%, b by 0.56% and c by 0.28%, and the angles too.", "The r²SCAN gap changes by −10 meV when squeezed and by +11 meV when stretched, so dE/d ln V is 0.53 eV and dE/dP is −23.0 meV per GPa.", "The least direct gap changes by −9 meV when squeezed and by +9 meV when stretched, so its dE/d ln V is 0.45 eV and its dE/dP is −19.6 meV per GPa.", "The integral of the spin density's size, which is 0.15 μB per atom, changes by −0.08% when squeezed and by +0.09% when stretched, so d ln m/d ln V is 0.04.", "A slope of under 1 eV in the volume is within the method's error, so even its sign is unsure.", "The remaining notes are on the crystal's structure and ground state.", "Without a U, the gap in r²SCAN of a compound with moments on an open d shell can be several times too narrow."]}, "run_times": {"this_property": ["r²SCAN relaxation in a fixed cell, 11 runs (42 atoms, 80 k-points, spin-polarised): from 77 s (2 steps) to 3.9 min (7 steps) on 16 vCPUs (AMD EPYC), summing to 26 min.", "r²SCAN single point with band energies, 3 runs (42 atoms, 80 k-points, bands at 62 k-points, spin-polarised): 84 s to 1.7 min each on 16 vCPUs (AMD EPYC), summing to 4.7 min.", "Together these used 8.3 vCPU-hours."]}}